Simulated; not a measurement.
{"formula": "La2Ta3O8S2", "space_group": "Pnnm", "property": "point defect", "of": {"defect": "C on O's site", "site": ["O", "4g", 0.1332, 0.554, 0]}, "method": {"name": "HSE06 supercell at one k-point, with the atoms held where r²SCAN left them after a search in PBEsol, and corrected for its size", "program": "VASP 6.6.1, with our DFT code for the band gap and the permittivities, and pydefect 0.10.1 for the correction", "known_error": "Only two deep acceptors' levels were checked, which were 0.06 and 0.13 eV deeper than measured; it binds localised holes less deeply than our study in r²SCAN, by up to 2 eV in the widest gaps."}, "notes": ["Charges from 0 to −2 were calculated, in a supercell of 120 atoms whose images lie 12.5 Å apart. There, at one mean-value k-point, away from Γ, VASP relaxed eleven defect structures with PBEsol, and then, with r²SCAN, the best at each charge that the defect held. A relaxation stops, often at its first step in the second functional, once it is predicted to gain under 4 meV more in the first or 8 meV in the second, and that gain is counted. One that runs out of steps may have up to 50 meV left. The size correction (after Kumagai and Oba) uses a static permittivity of 17 to 29 by axis. Of three sites it is on the one that is lowest at a charge of −2, by 0.25 and 1.04 eV in PBEsol. Its other charges were started only there, and on another site its levels may differ. Of the five sites that O has, only three were calculated.", "Only the nearest neighbours are listed, so longer bonds may be left out.", "The remaining notes are on the crystal's structure and ground state.", "The gap in r²SCAN is typically 20 to 30% too narrow, by our tests."], "caution": "Some of these results are doubtful; see the notes after them.", "values": {"host_band_gap_eV": 1.8, "stable_charges": [0, -1, -2], "further_charges_may_be_stable": true, "transition_levels": [{"charges": "0/-1", "above_valence_band_eV": null, "below_conduction_band_eV": null}, {"charges": "-1/-2", "above_valence_band_eV": 0.72, "below_conduction_band_eV": 1.08}]}, "structure": {"cell": {"a": 9.893, "b": 11.83, "c": 7.657}, "sites": [["La", "4g", 0.2055, 0.3353, 0], ["La", "4g", 0.2713, 0.8449, 0], ["Ta", "4e", 0, 0, 0.287], ["Ta", "8h", 0.1365, 0.5809, 0.2502], ["O", "4g", 0.1332, 0.554, 0], ["O", "4g", 0.3493, 0.0498, 0], ["O", "8h", 0.0558, 0.3976, 0.2559], ["O", "8h", 0.1969, 0.9756, 0.2656], ["O", "8h", 0.2129, 0.7226, 0.25], ["S", "4g", 0.0195, 0.1327, 0], ["S", "4g", 0.4822, 0.6536, 0]], "relaxed_in": "r²SCAN", "starting_structure": "a calculated one from the Materials Project"}, "ground_state": {"method": "r²SCAN", "program": "our DFT code", "energy_above_hull_meV_per_atom": 0, "magnetic_order": "none"}, "notes_on_the_results": {"notes": ["VASP then ran HSE06 on four of the defect's structures and on the perfect cell, with the atoms held. Those are the states that were stable in r²SCAN or might become so, and the hybrid hasn't tested any other charge. The valence-band top is the perfect cell's highest level, moved by r²SCAN's step from its k-point to the true top, and the gap of 1.8 eV is HSE06's by our DFT code. These values leave out spin–orbit coupling, which narrows the ground state's gap by 0.02 eV.", "A carrier that is widely spread in r²SCAN isn't shown to be localised in the hybrid. In so small a cell its exchange with itself and the size correction then make its level too deep, so that isn't settled. In our tests such acceptors came out 0.15 to 0.35 eV deeper than measured.", "As the Fermi level rises through the gap, the defect's charge goes from 0 to −1, then −2. (0/−1) isn't settled, and came out 0.23 eV above the valence-band top and 1.57 eV below the conduction-band bottom. (−1/−2) lies 0.72 eV above the valence-band top and 1.08 eV below the conduction-band bottom. No positive state was found to be stable in the gap.", "Counting from the valence-band top, the study from r²SCAN's energies, in the same gap, has (0/−1) not settled; (−1/−2) at 0.78 eV. That study's energy at a charge of −1 isn't plain r²SCAN's, whose self-interaction tends to spread a carrier. The trapped hole's energy is taken from its orbital, as calculated in the same structure without that carrier.", "At a charge of −2, it has 2 Ta at 1.92 Å, where O had 2 Ta at 1.94 Å. At a charge of −1, with one unpaired electron and 87% of the atoms' spin on two Ta, it has 2 Ta at 1.93 Å, where O had 2 Ta at 1.94 Å. At a charge of 0, it has 2 Ta at 1.93 Å, where O had 2 Ta at 1.94 Å.", "With self-interaction taken out, the study in r²SCAN traps a hole 0.78 eV from the valence-band top, at a charge of −1. Methods can differ by half an eV or more on such a carrier, even on one structure.", "No run was made at a positive charge, since the search stops where PBEsol shows no level of the defect's own for more holes, so such a state isn't ruled out."]}, "run_times": {"this_property": ["Our DFT code, r²SCAN single point (60 atoms, 12 k-points): 35 s on 4 vCPUs (AMD EPYC).", "Our DFT code, HSE06 single point with band energies (60 atoms, 12 k-points, bands at 2 k-points): 12 min on 32 vCPUs (AMD EPYC).", "Our DFT code, r²SCAN single point with band energies (60 atoms, 24 k-points, bands at 4 k-points): 19 s on 16 vCPUs (AMD EPYC).", "Our DFT code, r²SCAN DFPT Γ-point phonons, permittivity and Born charges with their ground state (60 atoms, 24 k-points, further k-points of its own for the field's response): 13 min on 16 vCPUs (Intel Xeon).", "pydefect, finite-size charge corrections, 23 runs: 2 to 7 s each on 4 vCPUs, summing to 68 s.", "Its runs, timed or not, include those on the perfect crystal, and the semilocal search for the defect's structures."]}}